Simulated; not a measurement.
{"material": "amorphous SiO₂/largely crystalline HfO₂ with an oxide layer of 75% Ti and 25% Dy", "family": "dipole layers between amorphous silica and largely crystalline hafnia", "design": {"dopant": "Dy", "codopant": "Ti", "share": 75}, "added_cations_1e14_per_cm2": {"Dy": 1.81, "Ti": 5.44}, "method": "Learned potentials made this structure. NEP89 quenched the two films, and PET-MAD relaxed them, and then, with every mass set to 25 u, melted the middle of the stack at 5000 K, held it at 3200 K for 4.5 ps, cooled it to 1400 K in 9 ps and then to 100 K, and relaxed it. r²SCAN in our DFT code at 500 eV (PAW, Γ point, dipole correction) then relaxed it for up to 12 steps, towards 0.12 eV/Å. Atoms tagged 0 stayed where the potentials put them, and those tagged 2 moved as one body. The undoped stacks' and crystalline oxides' values were calculated beforehand in our DFT code, with the same PAW files. A threshold shift is the vacuum step of a blank, which is the same stack with a layer of HfO₂, less this stack's. The learned potential is poor for open 4f shells, so it melted Y in place of Dy, and only the DFT relaxation tells the two apart. There Dy is trivalent, with its 4f electrons held in the core, so their levels are left out of the gap.", "check_against_measurements": "This method missed its check: for six elements, differences between mean shifts were 0.32 V off, where 0.25 was allowed and predicting no change gives 0.44. That supports a large change's direction, and not its size. The other quantities are unchecked. Measured with Dy alone, in other stacks: about −0.25 V from a 1 nm cap, of which an unknown share reached the interface (Van Elshocht et al., Journal of Vacuum Science and Technology B 27, 209, 2009). Measured with Ti alone, in other stacks: about +0.25 V for 1 nm of its oxide (Maeng et al., Applied Physics Letters 96, 082905, 2010).", "limits": "There is no silicon channel, gate metal or fixed charge, and the layer was put at the interface by hand. The potentials have no explicit long-range electrostatics. PET-MAD's energies favour large dipoles more than r²SCAN's do, so it probably exaggerates differences between layers. The slab's free faces can set its gap. The melt's height is fixed by an assumed volume for each oxide, which the added thickness mostly repeats.", "note": "This is one small glass. Its step scatters from glass to glass by 0.6 to 1.2 V, depending on the layer, so only the mean of many is a prediction. A state's shares are as our DFT code divides it among the atoms, and another division would give other shares.", "caution": "Some of these results are doubtful; see the notes after them.", "zero_of_the_shifts": "The blank only adds HfO₂ to HfO₂, which should shift nothing, yet its vacuum step lies 0.26 ± 0.05 V from that of the stack with no layer, for an unknown cause. So the zero of these shifts is unsure by about that much, and those from the blank were mostly more negative than the measured ones. This layer's mean shift is negative from the blank and positive from the stack with no layer, so the calculation doesn't show which way it moves a threshold.", "threshold_shift_of_all_cells_V": {"mean": -0.011, "standard_error": 0.064, "cells": 127, "mean_from_the_stack_with_no_layer": 0.257}, "r2SCAN": {"vacuum_step_hafnia_less_silica_eV": -1.714, "slab_gap_eV": 2.67, "highest_filled_state_shares": {"O": 0.93, "Si": 0.0, "Hf": 0.06, "Ti": 0.0, "Dy": 0.0}, "lowest_empty_state_shares": {"O": 0.22, "Si": 0.01, "Hf": 0.02, "Ti": 0.75, "Dy": 0.0}, "threshold_shift_V": 0.349, "largest_force_left_eV_per_angstrom": 0.043, "dopants": {"Dy": {"effective_coordination_number": 5.26, "oxygen_bond_angstrom": 2.247, "share_of_its_oxygens_on_Si": 0.54, "share_of_its_oxygens_on_Hf": 0.46}, "Ti": {"effective_coordination_number": 4.34, "oxygen_bond_angstrom": 1.861, "share_of_its_oxygens_on_Si": 0.5, "share_of_its_oxygens_on_Hf": 0.54}}, "Si_O_Si_bridges": 39, "oxygens_on_one_Si": 18, "O_O_bonds": 0}, "structure_from_the_learned_potentials": {"cell_angstrom": [10.5, 10.5, 29.0], "elements": "O O O O O Si Si O Si Si Si Si O O O O O O Si O O O Si O Si Si O Si Si O O O O O O Si O O O O Si O O O O Si Si Si O O O Si Si Si O O O O O O O Si O O O Si O O Si Si O O Hf O O O Hf Hf O O O O Hf O O Hf O O Hf O Hf O O O Hf O O O O O Hf Hf O O O O O O O Hf O O O O O O O Hf Hf Hf Hf O O O O O Hf O O Hf Hf O O Hf Hf O O Hf Hf O Hf Hf O O Ti O O Ti O O O Ti Ti O O Ti O O Ti O O Dy O O Dy O O", "tags": "00011101110100101100001110110011101000110001010010101100001001111000111112211211212111211122221112222112222221121112112221112222221211211211122111111111111111111111111", "positions_angstrom": [[0.65, 7.372, 8.58], [7.923, 1.244, 8.808], [8.606, 9.774, 5.795], [8.149, 6.033, 13.673], [2.928, 10.468, 10.886], [7.599, 7.124, 9.916], [7.054, 9.508, 6.238], [8.405, 3.571, 15.279], [8.101, 2.837, 9.166], [3.344, 2.729, 19.139], [3.577, 5.791, 7.17], [4.456, 0.451, 11.121], [9.646, 9.429, 8.103], [1.666, 3.479, 5.243], [9.073, 7.75, 10.103], [0.365, 2.667, 7.341], [10.211, 3.53, 12.515], [5.468, 3.681, 15.767], [6.63, 6.561, 6.973], [2.725, 1.775, 6.865], [2.504, 6.864, 6.571], [7.392, 6.573, 8.418], [4.142, 2.931, 16.265], [0.817, 1.564, 11.134], [8.486, 10.286, 13.351], [6.426, 0.661, 8.546], [5.449, 0.439, 9.841], [7.081, 5.594, 12.557], [10.016, 9.482, 6.535], [9.395, 3.806, 5.471], [9.447, 3.05, 10.028], [7.388, 5.937, 10.999], [6.536, 8.298, 10.336], [0.58, 0.2, 6.352], [7.586, 10.158, 11.995], [1.262, 1.297, 7.355], [8.175, 3.65, 7.784], [7.003, 2.709, 5.544], [6.784, 3.265, 9.92], [5.421, 5.478, 12.748], [0.353, 3.848, 6.195], [1.536, 0.612, 8.783], [5.041, 6.431, 7.262], [4.992, 9.63, 12.072], [3.737, 4.37, 6.425], [3.841, 5.869, 12.535], [5.783, 1.675, 5.854], [3.136, 2.977, 5.86], [8.741, 1.357, 13.731], [4.432, 2.27, 5.126], [9.374, 7.738, 15.457], [7.929, 3.869, 6.197], [2.789, 4.458, 9.874], [1.432, 0.295, 10.341], [6.676, 9.743, 7.811], [6.801, 7.912, 6.068], [5.627, 1.62, 7.488], [6.175, 0.134, 5.412], [3.727, 1.531, 15.574], [0.434, 5.36, 6.811], [0.163, 8.031, 6.118], [10.251, 8.515, 9.307], [0.549, 9.424, 10.399], [4.638, 1.669, 12.096], [3.623, 5.354, 11.025], [0.928, 6.899, 7.024], [2.892, 5.455, 8.602], [7.207, 5.324, 6.086], [6.505, 8.962, 11.804], [0.21, 3.091, 11.022], [1.282, 4.167, 10.419], [2.899, 4.964, 13.472], [8.443, 2.375, 19.284], [1.578, 0.109, 21.861], [10.322, 8.214, 23.871], [4.717, 8.726, 15.045], [7.083, 4.243, 16.854], [3.325, 1.525, 22.344], [0.103, 10.053, 15.708], [0.112, 6.469, 20.23], [6.827, 0.155, 23.815], [1.894, 0.304, 17.73], [10.323, 6.774, 22.347], [5.424, 5.639, 17.76], [8.765, 0.405, 18.3], [8.525, 5.912, 19.546], [5.074, 7.888, 22.057], [2.861, 9.424, 19.892], [1.438, 0.49, 19.638], [3.468, 6.407, 15.876], [5.075, 9.362, 23.446], [8.586, 5.36, 21.861], [3.324, 0.156, 23.817], [8.571, 7.886, 22.059], [1.579, 7.876, 19.517], [3.287, 1.496, 20.18], [1.144, 7.759, 17.652], [6.821, 8.214, 23.874], [5.074, 2.64, 22.054], [6.826, 5.404, 23.816], [5.075, 4.111, 23.444], [1.033, 4.493, 19.942], [9.904, 2.805, 17.621], [10.327, 5.405, 23.821], [3.325, 5.406, 23.819], [3.325, 8.216, 23.872], [8.586, 0.108, 21.861], [1.577, 5.358, 21.862], [10.327, 0.154, 23.819], [10.372, 6.521, 16.772], [4.787, 8.518, 18.119], [8.575, 2.637, 22.059], [3.545, 6.924, 20.175], [10.262, 1.49, 20.247], [1.032, 5.185, 18.124], [1.574, 7.887, 22.06], [7.059, 4.266, 19.212], [2.003, 0.543, 15.834], [3.323, 6.776, 22.346], [6.822, 6.775, 22.347], [1.575, 9.361, 23.446], [1.181, 7.076, 14.911], [3.504, 4.159, 19.883], [1.74, 2.789, 18.739], [5.079, 0.112, 21.86], [10.327, 2.964, 23.868], [8.575, 9.36, 23.446], [6.823, 2.966, 23.87], [1.578, 2.637, 22.057], [1.577, 4.11, 23.446], [8.582, 9.593, 19.748], [3.327, 2.965, 23.87], [0.783, 2.069, 15.642], [5.3, 5.217, 19.69], [6.824, 1.527, 22.345], [0.246, 9.326, 19.888], [6.67, 9.325, 20.066], [8.578, 4.11, 23.445], [4.809, 8.822, 20.038], [6.663, 6.612, 20.256], [4.994, 7.32, 16.642], [10.326, 1.524, 22.344], [5.076, 5.361, 21.86], [9.65, 4.074, 19.895], [0.356, 8.737, 14.551], [2.202, 9.642, 14.218], [8.699, 5.522, 17.513], [0.881, 3.466, 16.937], [9.818, 9.344, 13.156], [4.344, 2.62, 17.898], [7.712, 9.646, 14.628], [7.734, 7.682, 14.593], [3.825, 8.968, 13.617], [3.66, 3.145, 9.782], [8.748, 7.788, 18.895], [8.706, 3.244, 13.546], [7.418, 2.437, 17.441], [6.771, 6.921, 15.84], [2.23, 5.465, 15.087], [2.784, 3.869, 16.186], [3.5, 7.413, 12.779], [9.051, 1.283, 16.266], [7.294, 3.913, 12.604], [7.054, 1.561, 20.305], [5.258, 3.478, 11.23], [0.463, 4.853, 15.719], [6.667, 7.824, 12.916]]}, "structure_after_r2SCAN": {"cell_angstrom": [10.5, 10.5, 29.0], "elements": "O O O O O Si Si O Si Si Si Si O O O O O O Si O O O Si O Si Si O Si Si O O O O O O Si O O O O Si O O O O Si Si Si O O O Si Si Si O O O O O O O Si O O O Si O O Si Si O O Hf O O O Hf Hf O O O O Hf O O Hf O O Hf O Hf O O O Hf O O O O O Hf Hf O O O O O O O Hf O O O O O O O Hf Hf Hf Hf O O O O O Hf O O Hf Hf O O Hf Hf O O Hf Hf O Hf Hf O O Ti O O Ti O O O Ti Ti O O Ti O O Ti O O Dy O O Dy O O", "tags": "00011101110100101100001110110011101000110001010010101100001001111000111112211211212111211122221112222112222221121112112221112222221211211211122111111111111111111111111", "positions_angstrom": [[0.65, 7.372, 8.58], [7.923, 1.244, 8.808], [8.606, 9.774, 5.795], [8.309, 6.03, 13.571], [2.966, 10.446, 10.879], [7.626, 7.123, 9.91], [7.054, 9.508, 6.238], [8.566, 3.595, 15.291], [8.121, 2.831, 9.166], [3.57, 2.732, 19.178], [3.577, 5.791, 7.17], [4.489, 0.429, 11.135], [9.646, 9.429, 8.103], [1.666, 3.479, 5.243], [9.093, 7.754, 10.11], [0.365, 2.667, 7.341], [10.248, 3.498, 12.51], [5.654, 3.663, 15.796], [6.63, 6.561, 6.973], [2.725, 1.775, 6.865], [2.504, 6.864, 6.571], [7.392, 6.573, 8.418], [4.331, 2.91, 16.295], [0.858, 1.545, 11.144], [8.583, 10.248, 13.402], [6.426, 0.661, 8.546], [5.475, 0.436, 9.853], [7.173, 5.571, 12.524], [10.016, 9.482, 6.535], [9.395, 3.806, 5.471], [9.486, 3.022, 10.013], [7.437, 5.906, 10.963], [6.576, 8.294, 10.362], [0.58, 0.2, 6.352], [7.673, 10.138, 12.045], [1.262, 1.297, 7.355], [8.175, 3.65, 7.784], [7.003, 2.709, 5.544], [6.823, 3.254, 9.954], [5.512, 5.483, 12.727], [0.353, 3.848, 6.195], [1.536, 0.612, 8.783], [5.041, 6.431, 7.262], [5.073, 9.629, 12.09], [3.737, 4.37, 6.425], [3.93, 5.879, 12.552], [5.783, 1.675, 5.854], [3.136, 2.977, 5.86], [8.829, 1.314, 13.816], [4.432, 2.27, 5.126], [9.529, 7.682, 15.477], [7.929, 3.869, 6.197], [2.822, 4.47, 9.888], [1.467, 0.28, 10.338], [6.676, 9.743, 7.811], [6.801, 7.912, 6.068], [5.627, 1.62, 7.488], [6.175, 0.134, 5.412], [3.895, 1.51, 15.611], [0.434, 5.36, 6.811], [0.163, 8.031, 6.118], [10.264, 8.52, 9.306], [0.581, 9.412, 10.397], [4.66, 1.652, 12.109], [3.637, 5.373, 11.052], [0.928, 6.899, 7.024], [2.892, 5.455, 8.602], [7.207, 5.324, 6.086], [6.584, 8.95, 11.836], [0.246, 3.065, 11.01], [1.32, 4.144, 10.426], [3.059, 4.965, 13.549], [8.673, 2.4, 19.329], [1.835, 0.108, 21.909], [10.579, 8.214, 23.919], [4.872, 8.678, 15.09], [7.264, 4.275, 16.89], [3.582, 1.525, 22.392], [0.251, 10.029, 15.752], [0.366, 6.473, 20.285], [7.083, 0.155, 23.864], [2.098, 0.306, 17.75], [10.58, 6.774, 22.395], [5.661, 5.607, 17.797], [8.982, 0.416, 18.328], [8.758, 5.924, 19.604], [5.33, 7.888, 22.105], [3.131, 9.429, 19.9], [1.693, 0.488, 19.675], [3.609, 6.394, 16.048], [5.331, 9.361, 23.494], [8.842, 5.36, 21.909], [3.581, 0.156, 23.865], [8.828, 7.886, 22.107], [1.83, 7.878, 19.58], [3.531, 1.504, 20.224], [1.348, 7.768, 17.729], [7.077, 8.214, 23.922], [5.331, 2.64, 22.102], [7.083, 5.404, 23.864], [5.331, 4.111, 23.492], [1.274, 4.489, 19.994], [10.119, 2.812, 17.674], [10.584, 5.405, 23.869], [3.581, 5.406, 23.867], [3.582, 8.216, 23.92], [8.842, 0.108, 21.909], [1.834, 5.358, 21.91], [10.583, 0.154, 23.867], [10.562, 6.55, 16.849], [5.115, 8.464, 18.161], [8.832, 2.637, 22.107], [3.812, 6.917, 20.221], [10.502, 1.478, 20.289], [1.232, 5.177, 18.173], [1.831, 7.886, 22.108], [7.293, 4.278, 19.294], [2.157, 0.542, 15.852], [3.58, 6.776, 22.394], [7.079, 6.775, 22.395], [1.832, 9.361, 23.494], [1.373, 7.101, 14.981], [3.744, 4.155, 19.931], [1.964, 2.791, 18.792], [5.336, 0.112, 21.909], [10.583, 2.964, 23.916], [8.832, 9.36, 23.494], [7.08, 2.965, 23.918], [1.834, 2.637, 22.105], [1.834, 4.11, 23.494], [8.844, 9.621, 19.79], [3.584, 2.964, 23.918], [0.945, 2.065, 15.688], [5.532, 5.224, 19.738], [7.08, 1.527, 22.393], [0.506, 9.327, 19.947], [6.946, 9.324, 20.144], [8.835, 4.11, 23.494], [5.089, 8.808, 20.074], [6.894, 6.632, 20.3], [5.211, 7.282, 16.662], [10.583, 1.524, 22.392], [5.332, 5.361, 21.908], [9.898, 4.08, 19.955], [0.497, 8.73, 14.584], [2.352, 9.643, 14.253], [8.901, 5.53, 17.573], [1.089, 3.48, 16.986], [9.941, 9.343, 13.195], [4.549, 2.605, 17.924], [7.822, 9.551, 14.653], [7.901, 7.601, 14.577], [3.966, 8.965, 13.671], [3.72, 3.175, 9.795], [9.007, 7.794, 18.944], [8.769, 3.208, 13.56], [7.64, 2.478, 17.488], [6.928, 6.749, 15.782], [2.403, 5.485, 15.165], [2.968, 3.846, 16.227], [3.602, 7.422, 12.821], [9.238, 1.329, 16.304], [7.355, 3.892, 12.629], [7.308, 1.557, 20.353], [5.288, 3.472, 11.261], [0.65, 4.875, 15.788], [6.749, 7.802, 12.938]]}, "notes_on_the_results": {"known_limit": "Where our DFT code holds a lanthanide's 4f shell in the core, it uses pslibrary's PAW files with an added f projector. That projector was set by agreement with VASP, so a repeat in VASP isn't wholly independent. "}, "run_times": ["melt and quench of 2 cells with the learned potential PET-MAD, 64 runs (167 atoms): 2,048 to 5,146 s each on 4 vCPUs (AMD EPYC, Intel Xeon).", "r²SCAN relaxation in our DFT code, 127 runs (167 atoms): 100 to 1,174 s each on 16 vCPUs (AMD EPYC, Intel Xeon).", "HSE06 single point in our DFT code, 4 runs (167 atoms): 507 to 1,115 s each on 16 vCPUs (AMD EPYC, Intel Xeon)."]}